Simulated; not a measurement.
{"material": "amorphous Si₀.₆Y₀.₄O₁.₅₄N₀.₁₇ on 4H-SiC", "family": "amorphous insulators on GaN and silicon carbide", "design": {"channel": "4H-SiC", "host": "Si", "guest": "Y", "share": 0.4, "nitrogen": 0.1}, "what": "one cell of amorphous Si₀.₆Y₀.₄O₁.₅₄N₀.₁₇", "formula": "Y16N6O63Si24", "method": "Quenched from the melt with the learned potential PET-MAD, which also gave the vibrations, and relaxed with its cell in r²SCAN (our DFT code). The gap with vibrations is from one snapshot, so its difference from the gap at rest is noisy. A gap is at Γ. It passes over one filled level for every 20 anions, and up to as many empty ones that are spread over fewer than ten atoms. The optical permittivity is from r²SCAN in VASP.", "check_against_measurements": {"summary": "Barriers for holes were compared with 18 photoemission values from three groups, mostly of simple oxides on GaN. A change of insulator within one group's values was 0.63 eV off, against 1.03 eV for predicting no change, but among the metal oxides alone it was hardly better than predicting no change. Barriers for electrons failed the same check (1.6 eV off, no better than no change), and oxynitrides, the interface's own dipole and the other properties are unchecked.", "properties": {"barrier for holes": {"bar": "missed, with an error in a change of 0.63 eV, where 0.5 was allowed and predicting no change gives 1.03", "least_change_taken_as_resolved": "0.65 eV"}}, "failed": {"barrier for electrons": "an error in a change of 1.63 eV, against a bar of 0.50 and 1.60 for predicting no change"}}, "known_limit": "Against 12 measured cases on GaN and SiC, ten of this method's conduction edges were within about 0.8 eV, as often high as low. MgO's was about 3 eV too low, and that of an oxide of Al and Ti 1.5 eV too high. So a change in the barrier for electrons between insulators was no better than predicting none.", "caveats": ["By our own rule, a cell is partly crystallised if its cations' strongest Bragg peak is over half a perfect crystal's. Glassy ones have 0.15 to 0.4 of it, and some lie between.", "The hybrid's gaps of these glasses can miss those of real films by about 2 eV either way. Silica's is 9.9 eV against a measured 8.9 (Afanas'ev and Stesmans, 2000), and MgO's barriers on GaN are 2.3 eV for holes and 0.1 for electrons, against a measured 1.2 and 2.8 (Supardan and colleagues, 2019)."], "quench_ps": 13.8, "partly_crystallised": false, "density_g_cm3": 3.487, "optical_permittivity_zz": 2.892, "gap_ev": {"r2scan": 4.464, "hse06": 5.442, "dielectric_dependent_pbe0": 7.044, "dielectric_dependent_pbe0_with_vibrations": 6.881}, "cations": {"Si": {"anions_around": 4.042, "median_bond_angstrom": 1.64}, "Y": {"anions_around": 6.312, "median_bond_angstrom": 2.311}}, "largest_force_left_ev_angstrom": 0.052, "structure_from_learned_potential": {"lattice_angstrom": [[11.511, 0.0, 0.0], [0.0, 11.511, 0.0], [0.0, 0.0, 11.511]], "sites_fractional": [["O", 0.8744, 0.6093, 0.8612], ["O", 0.621, 0.6221, 0.4277], ["O", 0.7474, 0.4377, 0.7758], ["O", 0.2013, 0.3911, 0.6729], ["N", 0.3347, 0.0194, 0.8118], ["O", 0.3382, 0.8852, 0.2019], ["Y", 0.2819, 0.5077, 0.5491], ["Y", 0.3394, 0.385, 0.7986], ["Si", 0.8307, 0.8933, 0.5838], ["O", 0.7056, 0.1233, 0.0192], ["Si", 0.5986, 0.21, 0.0415], ["O", 0.1629, 0.9049, 0.6683], ["N", 0.7782, 0.9617, 0.7021], ["Y", 0.3142, 0.3107, 0.2545], ["Y", 0.198, 0.1289, 0.4666], ["O", 0.0146, 0.0831, 0.4695], ["Si", 0.9901, 0.0168, 0.9231], ["Y", 0.6551, 0.8699, 0.3975], ["O", 0.0931, 0.1956, 0.2506], ["O", 0.8152, 0.9549, 0.4542], ["Si", 0.9238, 0.1833, 0.5035], ["Si", 0.3053, 0.8118, 0.0859], ["Si", 0.755, 0.5944, 0.3777], ["O", 0.4751, 0.341, 0.3511], ["O", 0.9391, 0.8854, 0.9369], ["N", 0.2233, 0.3346, 0.4223], ["Si", 0.1048, 0.7906, 0.5975], ["O", 0.4342, 0.1716, 0.5046], ["O", 0.375, 0.6245, 0.4253], ["O", 0.0366, 0.3366, 0.0825], ["Si", 0.8759, 0.4771, 0.7989], ["O", 0.3961, 0.8733, 0.9941], ["O", 0.0771, 0.5125, 0.4894], ["O", 0.9689, 0.8658, 0.5794], ["Y", 0.4696, 0.0309, 0.1704], ["O", 0.3452, 0.5683, 0.7386], ["Si", 0.5803, 0.4618, 0.9554], ["N", 0.8857, 0.0978, 0.862], ["O", 0.8592, 0.5964, 0.4782], ["Si", 0.1989, 0.0183, 0.7454], ["O", 0.0108, 0.3961, 0.309], ["O", 0.9384, 0.8433, 0.2137], ["O", 0.497, 0.5859, 0.2328], ["Y", 0.6974, 0.2987, 0.3181], ["Si", 0.4144, 0.9029, 0.8569], ["Si", 0.0744, 0.4117, 0.9656], ["Si", 0.809, 0.1013, 0.7367], ["O", 0.6259, 0.3008, 0.5078], ["O", 0.2048, 0.7314, 0.8476], ["O", 0.1638, 0.976, 0.3322], ["Y", 0.0563, 0.7237, 0.9595], ["N", 0.9554, 0.3808, 0.8768], ["Si", 0.2954, 0.6975, 0.7492], ["Y", 0.1585, 0.036, 0.1578], ["O", 0.1781, 0.1334, 0.6658], ["O", 0.77, 0.715, 0.2945], ["O", 0.8936, 0.173, 0.6433], ["O", 0.5519, 0.9534, 0.5555], ["O", 0.5704, 0.2068, 0.1779], ["O", 0.0907, 0.5457, 0.9926], ["O", 0.9395, 0.4778, 0.6689], ["O", 0.6752, 0.5621, 0.9771], ["Si", 0.3969, 0.5561, 0.1367], ["Si", 0.0869, 0.3817, 0.4268], ["O", 0.5256, 0.4395, 0.8311], ["O", 0.4127, 0.7886, 0.7703], ["O", 0.1807, 0.342, 0.9016], ["O", 0.3211, 0.1309, 0.1832], ["O", 0.1705, 0.8417, 0.0654], ["Y", 0.8667, 0.2391, 0.9973], ["O", 0.5333, 0.026, 0.3501], ["Si", 0.7665, 0.6614, 0.9408], ["Y", 0.6178, 0.3305, 0.6998], ["O", 0.0259, 0.6752, 0.6387], ["O", 0.0053, 0.0835, 0.047], ["Y", 0.9939, 0.9107, 0.3834], ["O", 0.7517, 0.4757, 0.3104], ["O", 0.8366, 0.7013, 0.0601], ["O", 0.1232, 0.7857, 0.4552], ["O", 0.7342, 0.7879, 0.5671], ["Y", 0.6157, 0.8457, 0.705], ["O", 0.4924, 0.7878, 0.3466], ["O", 0.4564, 0.2214, 0.765], ["Si", 0.9976, 0.2925, 0.2135], ["O", 0.3386, 0.9829, 0.4796], ["Y", 0.7444, 0.949, 0.9454], ["O", 0.6954, 0.1767, 0.7611], ["O", 0.6432, 0.3387, 0.0006], ["O", 0.8615, 0.2622, 0.1899], ["O", 0.2964, 0.4727, 0.178], ["O", 0.8221, 0.2074, 0.4183], ["Si", 0.4689, 0.0361, 0.4776], ["Si", 0.4625, 0.104, 0.8381], ["Y", 0.2957, 0.8279, 0.3852], ["Si", 0.969, 0.5705, 0.5652], ["O", 0.4816, 0.1546, 0.9777], ["Si", 0.4865, 0.306, 0.4856], ["O", 0.1137, 0.0221, 0.8576], ["O", 0.4358, 0.3895, 0.5876], ["O", 0.7021, 0.7679, 0.8762], ["O", 0.3384, 0.6771, 0.0929], ["O", 0.466, 0.4891, 0.0332], ["Y", 0.0641, 0.2896, 0.7245], ["Si", 0.4964, 0.647, 0.3596], ["O", 0.015, 0.2964, 0.5196], ["N", 0.5461, 0.9752, 0.8452], ["Si", 0.8172, 0.7878, 0.1747], ["O", 0.717, 0.8813, 0.1393], ["O", 0.2389, 0.7144, 0.6186]]}, "structure_after_r2scan": {"lattice_angstrom": [[11.191, 0.227, -0.435], [0.227, 11.343, -0.213], [-0.435, -0.213, 11.986]], "sites_fractional": [["O", 0.8702, 0.6393, 0.8656], ["O", 0.6219, 0.6106, 0.4257], ["O", 0.736, 0.5061, 0.7333], ["O", 0.2147, 0.3501, 0.6709], ["N", 0.3213, 0.0044, 0.8506], ["O", 0.3478, 0.8822, 0.1927], ["Y", 0.2902, 0.4954, 0.5537], ["Y", 0.3353, 0.378, 0.8186], ["Si", 0.8339, 0.9046, 0.5888], ["O", 0.7174, 0.1226, 0.9926], ["Si", 0.6081, 0.2022, 0.0398], ["O", 0.1905, 0.9035, 0.6682], ["N", 0.7746, 0.9914, 0.69], ["Y", 0.3003, 0.2951, 0.2635], ["Y", 0.2504, 0.1815, 0.5639], ["O", 0.0687, 0.1128, 0.4958], ["Si", 0.979, 0.0249, 0.9091], ["Y", 0.6432, 0.8276, 0.4283], ["O", 0.1146, 0.2188, 0.2153], ["O", 0.7974, 0.9361, 0.4572], ["Si", 0.9455, 0.1912, 0.4993], ["Si", 0.313, 0.8013, 0.0817], ["Si", 0.7526, 0.5765, 0.3717], ["O", 0.4877, 0.2921, 0.3448], ["O", 0.9006, 0.9098, 0.9318], ["N", 0.2205, 0.3309, 0.4361], ["Si", 0.1099, 0.8053, 0.591], ["O", 0.4695, 0.161, 0.5249], ["O", 0.3773, 0.5659, 0.4187], ["O", 0.0192, 0.3706, 0.0726], ["Si", 0.8692, 0.5124, 0.7865], ["O", 0.4144, 0.8328, 0.9952], ["O", 0.082, 0.5198, 0.4953], ["O", 0.9791, 0.9015, 0.5891], ["Y", 0.4927, 0.0129, 0.1944], ["O", 0.3511, 0.5519, 0.7373], ["Si", 0.5844, 0.4534, 0.9621], ["N", 0.9286, 0.1385, 0.8315], ["O", 0.8571, 0.5907, 0.4741], ["Si", 0.1883, 0.0007, 0.77], ["O", 0.0198, 0.4101, 0.2989], ["O", 0.8955, 0.8612, 0.2359], ["O", 0.4957, 0.567, 0.2335], ["Y", 0.7204, 0.2701, 0.3108], ["Si", 0.4199, 0.886, 0.8714], ["Si", 0.0573, 0.4406, 0.9625], ["Si", 0.82, 0.1276, 0.7252], ["O", 0.6606, 0.2933, 0.5003], ["O", 0.2091, 0.7192, 0.8326], ["O", 0.1344, 0.9579, 0.2876], ["Y", 0.0577, 0.7501, 0.9252], ["N", 0.9323, 0.4075, 0.8708], ["Si", 0.3024, 0.6887, 0.7415], ["Y", 0.1682, 0.0394, 0.1422], ["O", 0.1603, 0.1303, 0.7227], ["O", 0.7528, 0.6956, 0.2905], ["O", 0.8907, 0.192, 0.6232], ["O", 0.533, 0.9239, 0.5639], ["O", 0.6048, 0.1729, 0.1697], ["O", 0.0795, 0.5759, 0.9875], ["O", 0.9539, 0.5027, 0.6768], ["O", 0.6869, 0.5499, 0.9702], ["Si", 0.3938, 0.539, 0.1323], ["Si", 0.0812, 0.3883, 0.4248], ["O", 0.5365, 0.4095, 0.8401], ["O", 0.4181, 0.78, 0.7725], ["O", 0.1639, 0.3654, 0.8999], ["O", 0.3392, 0.1244, 0.1811], ["O", 0.1778, 0.8462, 0.0461], ["Y", 0.8625, 0.2544, 0.9786], ["O", 0.5374, 0.0003, 0.3695], ["Si", 0.7561, 0.6663, 0.9448], ["Y", 0.6284, 0.364, 0.6851], ["O", 0.0211, 0.6986, 0.6251], ["O", 0.011, 0.0935, 0.0278], ["Y", 0.9807, 0.9539, 0.3855], ["O", 0.7518, 0.4533, 0.3091], ["O", 0.8064, 0.7246, 0.0667], ["O", 0.1186, 0.8118, 0.4561], ["O", 0.7511, 0.7862, 0.5943], ["Y", 0.6286, 0.8598, 0.7168], ["O", 0.4627, 0.7629, 0.3636], ["O", 0.4139, 0.197, 0.7604], ["Si", 0.0039, 0.3121, 0.1954], ["O", 0.3256, 0.0048, 0.469], ["Y", 0.7203, 0.9306, 0.9879], ["O", 0.7187, 0.2221, 0.765], ["O", 0.6507, 0.3383, 0.0256], ["O", 0.8696, 0.2647, 0.1754], ["O", 0.307, 0.4388, 0.1566], ["O", 0.8604, 0.1532, 0.3922], ["Si", 0.4683, 0.0223, 0.4836], ["Si", 0.4435, 0.0982, 0.8517], ["Y", 0.2726, 0.8491, 0.3662], ["Si", 0.9721, 0.58, 0.5652], ["O", 0.4793, 0.1764, 0.9715], ["Si", 0.5171, 0.2868, 0.4765], ["O", 0.0905, 0.9538, 0.8516], ["O", 0.4589, 0.3786, 0.5678], ["O", 0.6755, 0.768, 0.8832], ["O", 0.3223, 0.6629, 0.1045], ["O", 0.4649, 0.4975, 0.0212], ["Y", 0.047, 0.2934, 0.7424], ["Si", 0.483, 0.6205, 0.3604], ["O", 0.9816, 0.3294, 0.4989], ["N", 0.5431, 0.9737, 0.8618], ["Si", 0.7839, 0.7883, 0.1927], ["O", 0.666, 0.8777, 0.1607], ["O", 0.2421, 0.7022, 0.6127]]}, "run_times": ["r²SCAN and HSE06 on the channel's crystal in our DFT code (8 atoms): 8 s on 16 vCPUs (Intel Xeon).", "melt, quench and vibrations of the glass with PET-MAD, 6 runs (109 atoms): 1,923 to 4,652 s each on 4 vCPUs (AMD EPYC).", "r²SCAN relaxation of the glass in our DFT code, 6 runs (109 atoms): 134 to 422 s each on 16 vCPUs (AMD EPYC, Intel Xeon).", "levels of the glass in our DFT code, once with HSE06 and twice with dielectric-dependent PBE0, 6 runs (109 atoms): 212 to 875 s each on 16 vCPUs (AMD EPYC, Intel Xeon).", "melt and quench of the insulator on the channel with PET-MAD, 10 runs (288 atoms): 916 to 1,949 s each on 16 vCPUs (AMD EPYC, Intel Xeon).", "r²SCAN relaxation of the stack in our DFT code, 10 runs (384 atoms): 210 to 417 s each on 16 vCPUs (AMD EPYC, Intel Xeon)."]}